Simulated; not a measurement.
{"formula": "Ba3AlO", "space_group": "Pm-3m", "property": "phonon-limited electrical resistivity", "method": {"name": "An attempt at harmonic phonons and their coupling to each spin's electrons by linear response in PBEsol, without spin–orbit coupling", "program": "dft", "known_error": "It leaves out magnons and disorder of the spins, and in our tests it gave 0.24 to 0.79 times the measured resistivities of seven magnets that are ordered at 300 K, and Fe's current a polarisation of 21%, against 77% measured in a film (arXiv:2412.20531)."}, "notes": ["It's in PBEsol since we don't run r²SCAN's linear response on magnets."], "caution": "The crystal's structure or ground state is in some doubt; see the notes after the results.", "structure": {"cell": {"a": 5.442}, "sites": [["Ba", "3c", 0, 0.5, 0.5], ["Al", "1a", 0, 0, 0], ["O", "1b", 0.5, 0.5, 0.5]], "relaxed_in": "r²SCAN+rVV10", "starting_structure": "a calculated one from the Alexandria database"}, "values": {"resistivity_300K_microohm_cm": null}, "ground_state": {"method": "r²SCAN+rVV10", "program": "dft", "energy_above_hull_meV_per_atom": 17, "magnetic_order": "ferromagnetic"}, "notes_on_the_results": {"notes": ["No value is given. PBEsol loses its moments, so the response would be of another state than the ground state's. Either state may be the real one.", "The remaining notes are on the crystal's structure and ground state.", "DFT often gives a metal weak moments that the real one lacks, so this one's may not be real."]}, "run_times": {"this_property": ["PBEsol single point, 3 runs (5 atoms): from 6 s (54 k-points, spin-polarised) to 11 s (9×9×9 k-mesh, spin-polarised) on 4 vCPUs (AMD EPYC), summing to 23 s.", "PBEsol relaxation (5 atoms, 256 k-points, spin-polarised, 5 steps): 12 s on 4 vCPUs (AMD EPYC).", "Together these used 2.3 vCPU-minutes."]}}